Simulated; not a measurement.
{"title": "HCl breaking its H–Cl bond, on bare WC(0001), ending in W", "sort": "an etchant's dissociation", "process": "chemical etching, by neutral molecules or atoms in a vacuum, with no ions, light or solvent", "equation": "the surface + HCl(g) → Cl (on 3 W) + H (on 3 W)", "notation": "A star marks an atom that is bound to the rest of the solid, a dot a dangling bond, and (g) one molecule or atom in the gas.", "surface": "bare WC(0001), ending in W.", "molecules": ["HCl, hydrogen chloride"], "series": [{"series": "A molecule breaks one of its bonds on a bare surface (the surface: bare WC(0001), ending in W)", "what_changes": "the etchant", "here": "HCl"}, {"series": "A molecule breaks one of its bonds on a bare surface (the etchant: HCl)", "what_changes": "the surface and its site", "here": "bare WC(0001), ending in W"}], "method": {"slab": "The slab was cut from the bulk crystal, with 7 atomic layers, and W outermost on both sides. The lowest 3 are held at the bulk's places. For this record DFT relaxed all but the 36 held atoms of the slab's 84 (W₄₈C₃₆), in a periodic cell of 10.07 by 10.07 Å at 120° (0.88 nm²) that is 25 Å high.", "dft": "Plane-wave PAW DFT, with a cutoff of 510 eV (around which the plane waves fade out), a 3×3 mesh of k-points centred on Γ, Gaussian smearing of 0.2 eV and a dipole correction. Each gas is one molecule in a box, at the same cutoff. Structures were converged on r²SCAN+rVV10's own forces, to 0.03 eV/Å unless a doubt says otherwise, by our optimiser, in which a learned potential only chooses the next point. Each energy is then a single point with a search for lower electronic states, magnetic ones included. The values in rev-vdW-DF2 and RPBE are such single points on r²SCAN+rVV10's structures, and not those methods' own minima or saddles. RPBE has no dispersion term, so can put a state that dispersion binds, as it does a large adsorbed molecule, far too high.", "search": "Paths were searched with the potential PET-MAD (PET-MAD-S 1.6, learned from r²SCAN without spin), with D3(BJ) added. From 1 choice of reacting atoms it relaxed 80 poses with the bonds half made, tried to climb from 6 of them to saddles, and drove the bonds from 10 other starts, and found 10 paths, repeats included. One of the lowest paths was then tried in DFT. A lower path, or another reaction altogether, may exist. Any barrier between the gas and the path's start wasn't searched for in DFT. Beside those counts, a second search from 26 new starts, with another learned potential, offered DFT no further path. The lowest product was sought from poses of the whole gas, and then by 350 relaxations in another learned potential, with the fragments set down at random sites or as in like cases' products. DFT relaxed 4 of the forms that those searches gave. The times that are listed leave out those searches' runs on the potentials.", "zero_point_terms": "They are harmonic, from the vibrations of 9 atoms at and around the reacting bonds, with all the others held."}, "known_errors": ["This sort of step hasn't been checked against measurements. Where 17 saddles from the same search were set against experiments, mostly for small molecules on silicon and metals, r²SCAN+rVV10's energy from the gas was off by 0.38 eV on average (70% of their mean size), and too low in 16. In a related check of 14 measured bonds of H, O, Cl and I atoms to metals, r²SCAN+rVV10 overbound by a mean 12% (28% in the four with a halogen), where RPBE erred by 5%.", "In a random 44 steps with a whole barrier, a harder search from another seed moved that by a mean 0.04 eV (3%), and lowered no highest saddle by over 0.05 eV, but in two it found only a barrier 0.3 or 0.5 eV (5 or 48%) higher. Of eight with a partial or stray path, it lowered one by 1.05 eV (75% of those barriers' mean). Of 11 with no barrier, it gave a saddle in one. ", "Energies are electronic ones, extrapolated to no smearing, with no zero-point, thermal or entropy terms and no spin–orbit coupling. They hold for this slab and coverage, and the slab's size wasn't varied for this case."], "reacting_bonds": {"mechanism_searched": "One H–Cl bond parts. The halves were drawn towards open atoms of the surface, but are free to end anywhere, or to part further.", "site_and_mechanism": "with Cl drawn to W and H to W", "bonds_to_break": ["Cl85–H86"], "pairs_that_the_search_drew_together": ["W73–Cl85", "W74–H86"]}, "outcome": "No barrier was found along this path. DFT followed it downhill to the reacted state. It starts 0.18 eV below the reactants apart, with the gas's nearest atom 3.4 Å from one of the surface's. The lowest product found is another form of Cl (on 3 W) + H (on 3 W).", "values": [{"quantity": "barrier from the path's start to its end", "definition": "No saddle was found, in r²SCAN+rVV10. The other methods didn't test that.", "eV": {"r²SCAN+rVV10": 0.0}}, {"quantity": "reaction energy", "definition": "The energy of the path's end less that of the reactants apart. It's negative where the step releases energy. The product is the minimum in which this path ends, and may not be the lowest.", "eV": {"r²SCAN+rVV10": -3.38, "rev-vdW-DF2": -3.0, "RPBE": -2.26}, "agreement": "The slab's 2 methods with dispersion agree on the sign, and span 0.38 eV, or 11% of r²SCAN+rVV10's value. RPBE, without dispersion, has the same sign as r²SCAN+rVV10.", "zero_point_term_to_add_eV": {"r²SCAN+rVV10": 0.04}}, {"quantity": "reaction energy to the lowest product found", "definition": "The energy of the same bond's splitting, to the lowest product of a separate search over sites and conformers, which a learned potential proposed and DFT relaxed. No path to that product was calculated. This case's series take this value. In it Cl85 is bonded to W83, W73 and W74; H86 is bonded to W77, W79 and W76.", "eV": {"r²SCAN+rVV10": -3.63, "rev-vdW-DF2": -3.28, "RPBE": -2.52}, "agreement": "The slab's 2 methods with dispersion agree on the sign, and span 0.35 eV, or 10% of r²SCAN+rVV10's value. RPBE, without dispersion, has the same sign as r²SCAN+rVV10."}], "states": {"about": "All of these are r²SCAN+rVV10's, unless a key names another method. An atom's number is its place in the cell, and a bonded neighbour is any atom within about 1.3 times the sum of the covalent radii, which at a saddle can be a mere contact. Energies count from the surface before the step, with any arriving gas far away. Stiff vibrations are the harmonic ones above 1300 cm⁻¹, of the atoms around the reacting bonds alone. Where a molecule has no bound empty level, its LUMO is a state of its box. A d band's centre is taken from 10 eV below the Fermi level to 5 eV above. The dipole is the whole cell's, and is positive where its positive end is on top.", "in_order": [{"state": "the surface before the step", "is": "a minimum", "bonded_neighbours_Å": {"W73": "C71 2.16, C61 2.16, C70 2.16", "W74": "C63 2.16, C71 2.16, C62 2.16"}, "bader_charges_e": {"W73": 0.72, "W74": 0.72}, "work_function_eV": 5.17, "d_band_centres_from_the_fermi_level_eV": {"W73": -0.37, "W74": -0.37}, "dipole_e_Å": -0.01}, {"state": "the arriving gas", "is": "a molecule of HCl", "lengths_Å": {"Cl85–H86": 1.28}, "stiff_vibrations_per_cm": [2972], "bonded_neighbours_Å": {"Cl85": "H86 1.28", "H86": "Cl85 1.28"}, "bader_charges_e": {"Cl85": -0.29, "H86": 0.29}, "homo_lumo_gap_eV": {"r²SCAN+rVV10": 7.77}}, {"state": "the path's start", "is": "no minimum, but the point from which DFT's free relaxation began, as the potential's search placed it", "energy_eV": -0.18, "lengths_Å": {"Cl85–H86": 1.29, "W73–Cl85": 4.31, "W74–H86": 3.38}}, {"state": "the path's end", "is": "a minimum", "energy_eV": -3.38, "lengths_Å": {"Cl85–H86": 3.08, "W73–Cl85": 2.49, "W74–H86": 2.03}, "bonded_neighbours_Å": {"W73": "H86 2.01, C70 2.15, C71 2.17, C61 2.19, Cl85 2.49", "W74": "H86 2.03, C63 2.14, C62 2.16, C71 2.19", "Cl85": "W76 2.48, W73 2.49, W77 2.50", "H86": "W83 1.99, W73 2.01, W74 2.03"}, "bader_charges_e": {"W73": 1.01, "W74": 0.84, "Cl85": -0.63, "H86": -0.48, "sum over the atoms from the gas": -1.12}, "work_function_eV": 4.61, "dipole_e_Å": 0.25, "other_bonds_since_the_reactants": "W73–H86, W76–Cl85, W77–Cl85 and W83–H86 formed"}]}, "structures": {"about": "Positions in Å of the reacting groups and the atoms that hold them, with the vacuum along +z. The minima and saddles are r²SCAN+rVV10's. The slab is periodic in its plane, so two bonded atoms may be printed a cell apart.", "the path's start": "C61 -0.84 4.36 13.10; C62 -0.84 7.27 13.10; C63 -3.36 8.72 13.11; C70 -3.35 2.91 13.11; C71 -3.36 5.81 13.11; W73 -2.52 4.36 14.46; W74 -2.52 7.27 14.46; W76 0.00 2.91 14.46; W77 0.00 5.82 14.46; W83 -5.03 5.81 14.46; Cl85 -2.18 5.82 18.51; H86 -3.03 6.25 17.64", "the path's end": "C61 -0.84 4.36 13.15; C62 -0.84 7.27 13.11; C63 -3.35 8.72 13.10; C70 -3.36 2.90 13.11; C71 -3.36 5.82 13.11; W73 -2.56 4.34 14.50; W74 -2.52 7.31 14.47; W76 0.03 2.85 14.48; W77 0.03 5.86 14.48; W83 -5.06 5.82 14.46; Cl85 -0.81 4.34 16.27; H86 -3.40 5.84 15.54"}, "run_times": ["search for the step's paths with the learned potential PET-MAD and D3(BJ) (86 atoms): 582 s on 16 vCPUs (AMD EPYC).", "starts for a second search with the learned potential PET-MAD and D3(BJ) (86 atoms): 220 s on 8 vCPUs (AMD EPYC).", "searches for saddles and their ends with a learned potential, and not DFT (86 atoms): 17 s on one shared H100.", "r²SCAN+rVV10 relaxation, with the learned potential PET-MAD choosing the steps, 6 runs (84 to 86 atoms): 128 to 347 s each on 16 vCPUs (AMD EPYC, AMD EPYC 9755, Intel Xeon 6975P-C).", "r²SCAN+rVV10 single point, with a search for lower electronic states, 8 runs (84 to 86 atoms): 442 to 1,452 s each on 16 vCPUs (AMD EPYC 9755, Intel Xeon).", "r²SCAN+rVV10 relaxation of a molecule in the DFT code, with the learned potential PET-MAD choosing the steps (2 atoms): 11 s on 8 vCPUs (AMD EPYC).", "r²SCAN+rVV10 single point of a molecule in the DFT code, with a search for lower electronic states (2 atoms): 14 s on 8 vCPUs (AMD EPYC).", "r²SCAN+rVV10 search for saddles and their ends in the DFT code, with the learned potential PET-MAD choosing the steps (86 atoms): 1,132 s on 16 vCPUs (Intel Xeon).", "rev-vdW-DF2 single point, with a search for lower electronic states, 3 runs (84 to 86 atoms): 363 to 438 s each on 16 vCPUs (AMD EPYC 9755, Intel Xeon).", "RPBE single point, with a search for lower electronic states, 3 runs (84 to 86 atoms): 251 to 1,165 s each on 16 vCPUs (AMD EPYC 9755, Intel Xeon).", "rev-vdW-DF2 single point of a molecule in the DFT code, with a search for lower electronic states (2 atoms): 8 s on 8 vCPUs (AMD EPYC).", "RPBE single point of a molecule in the DFT code, with a search for lower electronic states (2 atoms): 5 s on 8 vCPUs (AMD EPYC).", "r²SCAN+rVV10 force constants by finite differences in the DFT code, 2 runs (84 to 86 atoms): 1,224 to 1,607 s each on 16 vCPUs (AMD EPYC, Intel Xeon).", "r²SCAN+rVV10 force constants by finite differences in the DFT code (2 atoms): 21 s on 8 vCPUs (AMD EPYC)."]}